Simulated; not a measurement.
{"formula": "KCu2H3S2O10", "space_group": "C2/m", "property": "phonon spectrum", "method": {"name": "harmonic phonons by finite displacements in r²SCAN", "program": "Our DFT code for the forces and phonopy 4.13 for the interpolation, with our own scripts for the force constants and sums", "known_error": "In our tests of r²SCAN, 11 of 136 crystals with a measured structure had an imaginary mode, and in 7 crystals whose lowest mode was at 20i to 73i cm⁻¹, VASP's lay within 9 cm⁻¹ of it."}, "notes": ["The force constants are from frozen waves at 6 distinct wavevectors, on a superlattice that is at least 10 Å across.", "The LO–TO splitting is from Born charges and ε∞ found by perturbation theory in our DFT code with PBEsol+U, on the crystal as relaxed in PBEsol+U, with a U of 7 eV on Cu, so the longitudinal modes and the highest frequency are less sure than the rest.", "The optical frequencies at Γ are without the shift of the longitudinal modes.", "The zone's boundary is listed only where a wave doubles the cell.", "The dispersion's lines are in the reciprocal axes of the conventional cell, and run from Γ up to the wave that doubles the primitive cell. A point with * is interpolated, which is least sure for the lowest branches, and can make a real mode imaginary. At ζ = 0 the longitudinal modes have their shift for that direction.", "A negative frequency is an imaginary one.", "Wavevectors q are in the reciprocal axes of the conventional cell.", "The remaining notes are on the crystal's structure and ground state.", "r²SCAN can choose the wrong magnetic order, or give one to a crystal that really has none."], "caution": "Some of these results are doubtful; see the notes after them.", "values": {"has_imaginary_modes": true, "most_imaginary_frequency_cm-1": -616, "most_imaginary_at": "Γ", "highest_frequency_cm-1": 3565, "optical_frequencies_at_gamma_cm-1": [-616, 60, 114, 123, 128, 131, 138, 154, 157, 161, 165, 168, 195, 201, 201, 231, 242, 281, 295, 318, 367, 385, 418, 441, 467, 467, 483, 552, 582, 587, 611, 618, 628, 641, 659, 867, 906, 912, 976, 978, 1005, 1030, 1031, 1063, 1073, 1196, 1215, 1325, 1688, 3529, 3537], "highest_longitudinal_frequency_at_gamma_cm-1": 3565, "frequencies_at_zone_boundary_cm-1": {"q = (0, 0, 1/2)": [-604, 60, 69, 83, 90, 91, 98, 111, 120, 146, 158, 163, 164, 165, 174, 181, 198, 200, 241, 249, 276, 300, 331, 365, 384, 418, 443, 466, 469, 481, 562, 579, 591, 617, 623, 626, 642, 660, 875, 906, 911, 978, 982, 1005, 1030, 1031, 1064, 1073, 1213, 1261, 1325, 1689, 3537, 3555], "q = (1/2, 1/2, 1/2)": [-488, 71, 74, 89, 98, 111, 123, 127, 135, 138, 148, 161, 162, 176, 181, 186, 195, 203, 240, 244, 279, 300, 317, 378, 384, 428, 447, 464, 476, 480, 557, 582, 592, 609, 620, 637, 643, 666, 866, 907, 917, 976, 979, 1008, 1042, 1059, 1086, 1110, 1202, 1216, 1326, 1690, 3535, 3536], "q = (1/2, 1/2, 0)": [-419, 66, 78, 92, 94, 104, 113, 127, 140, 146, 152, 159, 159, 176, 179, 189, 191, 215, 242, 243, 269, 301, 314, 380, 383, 428, 444, 466, 479, 481, 560, 581, 593, 608, 625, 642, 645, 665, 877, 908, 916, 974, 978, 1007, 1036, 1063, 1072, 1123, 1201, 1206, 1325, 1690, 3532, 3536], "q = (1, 0, 0)": [-349, 88, 90, 94, 97, 104, 127, 131, 135, 147, 151, 155, 164, 182, 196, 197, 198, 220, 238, 248, 289, 291, 310, 352, 431, 441, 449, 452, 462, 492, 545, 587, 599, 618, 620, 631, 636, 672, 863, 896, 907, 976, 978, 1020, 1031, 1040, 1108, 1166, 1202, 1221, 1321, 1693, 3533, 3539], "q = (1, 0, 1/2)": [-292, 75, 88, 90, 112, 114, 119, 134, 137, 140, 147, 158, 165, 183, 195, 206, 207, 220, 233, 236, 280, 305, 315, 350, 429, 441, 451, 460, 461, 493, 543, 585, 599, 622, 623, 626, 643, 672, 867, 897, 906, 974, 979, 1024, 1029, 1037, 1098, 1177, 1208, 1224, 1321, 1695, 3533, 3534]}, "dispersion_cm-1": {"(ζ, 0, 0)": {"ζ = 0": [-299, 0, 0, 0, 59, 114, 123, 128, 131, 138, 157, 158, 161, 165, 169, 197, 201, 229, 231, 242, 287, 295, 362, 367, 385, 418, 441, 467, 467, 484, 579, 587, 608, 618, 628, 635, 641, 659, 906, 912, 918, 978, 987, 1005, 1030, 1031, 1063, 1150, 1215, 1228, 1325, 1691, 3534, 3537], "ζ = 1/2*": [-323, 43, 64, 86, 91, 103, 119, 129, 130, 141, 152, 160, 160, 180, 182, 196, 202, 206, 235, 260, 282, 304, 332, 365, 388, 432, 444, 466, 474, 488, 562, 583, 599, 621, 621, 628, 643, 668, 881, 901, 909, 974, 983, 1012, 1035, 1038, 1079, 1159, 1210, 1227, 1323, 1692, 3531, 3540], "ζ = 1": [-349, 88, 90, 94, 97, 104, 127, 131, 135, 147, 151, 155, 164, 182, 196, 197, 198, 220, 238, 248, 289, 291, 310, 352, 431, 441, 449, 452, 462, 492, 545, 587, 599, 618, 620, 631, 636, 672, 863, 896, 907, 976, 978, 1020, 1031, 1040, 1108, 1166, 1202, 1221, 1321, 1693, 3533, 3539]}, "(0, ζ, 0)": {"ζ = 0": [-616, 0, 0, 0, 65, 114, 126, 128, 131, 138, 154, 159, 161, 165, 168, 195, 201, 231, 234, 242, 281, 297, 318, 367, 385, 434, 441, 467, 468, 483, 552, 582, 587, 611, 618, 628, 650, 659, 867, 906, 916, 976, 978, 1030, 1031, 1063, 1073, 1094, 1196, 1215, 1327, 1688, 3529, 3537], "ζ = 1/2*": [-498, 72, 79, 84, 108, 111, 116, 127, 138, 139, 154, 157, 159, 172, 174, 179, 193, 203, 241, 250, 277, 305, 314, 380, 398, 420, 444, 466, 474, 479, 551, 580, 593, 614, 618, 634, 645, 665, 865, 907, 918, 976, 979, 1023, 1029, 1054, 1100, 1114, 1199, 1203, 1326, 1689, 3533, 3536], "ζ = 1": [-349, 88, 90, 94, 97, 104, 127, 131, 135, 147, 151, 155, 164, 182, 196, 197, 198, 220, 238, 248, 289, 291, 310, 352, 431, 441, 449, 452, 462, 492, 545, 587, 599, 618, 620, 631, 636, 672, 863, 896, 907, 976, 978, 1020, 1031, 1040, 1108, 1166, 1202, 1221, 1321, 1693, 3533, 3539]}, "(0, 0, ζ)": {"ζ = 0": [-587, 0, 0, 0, 59, 114, 123, 131, 133, 138, 157, 161, 162, 165, 174, 196, 201, 205, 231, 242, 292, 295, 330, 367, 385, 418, 441, 467, 467, 483, 563, 583, 587, 618, 619, 628, 641, 659, 876, 906, 912, 978, 981, 1005, 1030, 1031, 1063, 1073, 1215, 1256, 1325, 1689, 3537, 3565], "ζ = 1/4*": [-596, 41, 42, 54, 77, 104, 111, 119, 123, 153, 155, 161, 163, 166, 172, 189, 200, 200, 240, 240, 286, 299, 330, 367, 384, 418, 442, 467, 468, 482, 562, 581, 589, 617, 621, 627, 642, 660, 876, 906, 912, 979, 982, 1005, 1030, 1031, 1064, 1073, 1214, 1258, 1325, 1689, 3537, 3560], "ζ = 1/2": [-604, 60, 69, 83, 90, 91, 98, 111, 120, 146, 158, 163, 164, 165, 174, 181, 198, 200, 241, 249, 276, 300, 331, 365, 384, 418, 443, 466, 469, 481, 562, 579, 591, 617, 623, 626, 642, 660, 875, 906, 911, 978, 982, 1005, 1030, 1031, 1064, 1073, 1213, 1261, 1325, 1689, 3537, 3555]}}, "density_of_states": {"bin_width_cm-1": 200, "percent_of_modes": [29, 15, 15, 9, 9, 10, 5, 0, 2, 0, 0, 0, 0, 0, 0, 0, 0, 4], "percent_imaginary": 1.9}, "mean_frequency_cm-1": null, "zero_point_energy_meV_per_atom": null, "vibrational_entropy_J_per_K_mol_atoms": null, "isochoric_heat_capacity_J_per_K_mol_atoms": null}, "structure": {"cell": {"a": 8.958, "b": 6.248, "c": 7.71, "beta": 118.23}, "sites": [["K", "2a", 0, 0, 0], ["Cu", "4f", 0.25, 0.25, 0.5], ["H", "2c", 0, 0, 0.5], ["H", "4i", 0.202, 0, 0.7152], ["S", "4i", 0.4211, 0, 0.2115], ["O", "4i", 0.1531, 0, 0.5718], ["O", "4i", 0.3138, 0, 0.9993], ["O", "4i", 0.318, 0, 0.315], ["O", "8j", 0.031, 0.3041, 0.2699]], "relaxed_in": "r²SCAN", "starting_structure": "a calculated one from the Materials Cloud three-dimensional crystals database, as copied in the data set Massive Atomic Diversity"}, "ground_state": {"method": "r²SCAN", "program": "our DFT code", "energy_above_hull_meV_per_atom": 0, "magnetic_order": "antiferromagnetic"}, "notes_on_the_results": {"notes": ["There are imaginary modes at 6 of the 6 wavevectors that were calculated. The lowest calculated mode is 616i cm⁻¹ at Γ. It has 77% of its kinetic energy on H, 13% on O and 11% on Cu. H moves furthest. So the crystal would distort at 0 K, unless zero-point motion prevents it. Heat can make such a structure stable, which harmonic phonons can't show.", "The sums over the modes don't count as values, since they need every mode to be real. With every imaginary mode, which is 1.9% of all, taken as a real one of the same size, the sums over the zone give a mean frequency of 641 cm⁻¹, a zero-point energy of 119.2 meV per atom, and at 298 K an entropy of 16.1 and a heat capacity of 15.0 J/(K·mol of atoms). The lowest gap in the spectrum runs from 493 to 543 cm⁻¹.", "The forces are those of its calculated antiferromagnetic order at 0 K.", "The remaining notes are on the crystal's structure and ground state.", "In rougher runs, whose k-points may differ, another magnetic order lies only 2.0 meV per Cu above the one that is given, and has a gap in r²SCAN that is about 0.3 eV narrower.", "Without a U, the gap in r²SCAN of a compound with moments on an open d shell can be several times too narrow."]}, "run_times": {"this_property": ["Our DFT code, r²SCAN single point, 152 runs (spin-polarised): from 16 s (18 atoms, 128 k-points) to 50 s (36 atoms, 64 k-points) on 16 vCPUs, summing to 85 min.", "Our DFT code, PBEsol+U single point, 4 runs (18 atoms, spin-polarised): from 11 s (32 k-points, light settings) to 19 s (60 k-points) on 4 vCPUs (AMD EPYC), summing to 58 s.", "Our DFT code, PBEsol+U single point (18 atoms, 245 k-points, spin-polarised): 22 s on 16 vCPUs (AMD EPYC).", "Our DFT code, PBEsol+U search for the lowest filling of the orbitals, 2 runs (18 atoms, 16 k-points, spin-polarised, light settings): 9 to 12 s each on 4 vCPUs (AMD EPYC).", "Our DFT code, PBEsol+U relaxation (18 atoms, 60 k-points, spin-polarised, 7 steps): 17 s on 16 vCPUs (AMD EPYC).", "Our DFT code, PBEsol+U single point with band energies, 2 runs (18 atoms, 245 k-points, spin-polarised): 24 s (bands at 216 k-points) and 33 s (bands at 120 k-points) on 16 vCPUs (AMD EPYC).", "Our DFT code, PBEsol+U DFPT permittivity and Born charges with their ground state (18 atoms, 84 k-points, further k-points of its own for the field's response, spin-polarised): 44 s on 16 vCPUs (AMD EPYC).", "phonopy, phonon spectrum and thermal properties from given force constants (18 atoms): 10 s on 4 vCPUs (AMD EPYC).", "phonopy, phonon density of states from given force constants (18 atoms): 6 s on 4 vCPUs (AMD EPYC).", "phonopy, phonon dispersion from given force constants (18 atoms): 2 s on 4 vCPUs (AMD EPYC).", "Together these used 23 vCPU-hours."]}}